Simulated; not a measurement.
{"formula": "RuO2", "space_group": "C2/m", "property": "magnetic moments under pressure", "method": {"name": "r²SCAN, from cells of slightly less and more volume with the shape and atoms relaxed, at 0 K", "program": "dft", "known_error": "In our tests of r²SCAN on three strongly magnetic metals, the net moment's fall with pressure was within 12% of the measured one in two of them, but three times too small in YFe₂, and in 29 crystals whose d ln m/d ln V was 1 or more, another meta-GGA found no magnetic order in half, and typically differed by a factor of two in the rest."}, "notes": ["The remaining notes are on the crystal's structure and ground state.", "Without a U, r²SCAN can turn an insulating oxide or halide with moments into a metal.", "r²SCAN can give a metal moments that are too large, or that the real one lacks, and can choose the wrong order."], "caution": "The crystal's structure or ground state is in some doubt; see the notes after the results.", "values": {"log_moment_slope_with_log_volume": 0.98, "hydrostatic_bulk_modulus_GPa": 162}, "measured": ["Measured on RuO2 (rutile, P42/mnm): bulk modulus 270 GPa (isothermal).", "Measured on RuO2 (P42/mnm): bulk modulus 270 GPa."], "structure": {"cell": {"a": 13.995, "b": 3.114, "c": 4.617, "beta": 94.05}, "sites": [["Ru", "2a", 0, 0, 0], ["Ru", "4i", 0.3446, 0, 0.4633], ["O", "4i", 0.0956, 0, 0.3245], ["O", "4i", 0.2308, 0, 0.7011], ["O", "4i", 0.4365, 0, 0.1772]], "relaxed_in": "r²SCAN", "starting_structure": "a calculated one from the Open Quantum Materials Database"}, "ground_state": {"method": "r²SCAN", "program": "dft", "energy_above_hull_meV_per_atom": 80, "magnetic_order": "antiferromagnetic"}, "notes_on_the_results": {"notes": ["With 2% less and more volume (steps of 0.02 in ln V), and the shape and atoms relaxed, in the same magnetic order, the pressure changes by +3.30 and −3.19 GPa, which is a bulk modulus of 162 GPa. Each 1% of volume changes a by 0.21%, b by 0.12% and c by 0.65%, and the angles too.", "The integral of the spin density's size, which is 0.42 μB per atom, changes by −1.98% when squeezed and by +1.92% when stretched, so d ln m/d ln V is 0.98.", "The remaining notes are on the crystal's structure and ground state.", "The crystal lies 80 meV per atom above another structure of this formula, a measured one (COD 9007541) in space group P4_2/mnm.", "Against the structure on which the magnetic orders were first compared, the lowest one's relaxation shifts atoms by up to 0.07 Å.", "The ground state leaves out spin–orbit coupling, which is strong on Ru, and can change or remove the moments, and with them the order and any gap."]}, "run_times": {"this_property": ["r²SCAN relaxation in a fixed cell, 7 runs (18 atoms, 432 k-points, spin-polarised): from 31 s (2 steps) to 53 s (4 steps) on 16 vCPUs (AMD EPYC), summing to 5.2 min."]}}